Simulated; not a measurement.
{"formula": "Sc2Nb", "space_group": "C2/m", "property": "plasma frequency and Fermi velocity", "method": {"name": "r²SCAN", "program": "The DFT code and BoltzTraP2 26.3.1", "known_error": "In our tests on 28 metals, its plasma frequencies missed the measured ones by 13% in the median and were mostly too high, most of all in the magnets Fe and FeSn, at 1.7 and 2.6 times the measured."}, "notes": ["BoltzTraP2 interpolated the bands from 448 irreducible k-points. The sums over the Fermi surface are at 300 K, without spin–orbit coupling. The plasma frequency is Drude's, unscreened. All electrons are taken to have one mean free path λ, which isn't calculated. Correlations that make electrons heavier are left out."], "structure": {"cell": {"a": 11.665, "b": 3.088, "c": 8.626, "beta": 122.25}, "sites": [["Sc", "4i", 0.1153, 0, 0.3412], ["Sc", "4i", 0.3555, 0, 0.9766], ["Nb", "4i", 0.3832, 0, 0.3397]], "relaxed_in": "r²SCAN", "starting_structure": "a calculated one from the Open Quantum Materials Database"}, "values": {"plasma_frequency_eV": 2.44, "rms_fermi_velocity_1e5_m_per_s": 2.42, "resistivity_times_mean_free_path_1e-16_ohm_m2": 21.3, "lowest_plasma_frequency_eV": 1.9, "highest_plasma_frequency_eV": 3.21, "resistivity_times_mean_free_path_along_best_axis_1e-16_ohm_m2": 12.7, "resistivity_times_mean_free_path_along_worst_axis_1e-16_ohm_m2": 36.3}, "ground_state": {"method": "r²SCAN", "program": "dft", "energy_above_hull_meV_per_atom": 80, "magnetic_order": "none"}, "notes_on_the_results": {"notes": ["The plasma frequency is 3.21 eV along b, 1.97 at 3° from the normal to the ab plane and 1.90 at 3° from a, with a root mean square of 2.44. On their own k-mesh, these sums have 0.85 states per eV and atom at the Fermi level.", "The resistivity times λ is 12.7 × 10⁻¹⁶ Ω m² along b, 28.7 at 5° from the normal to the ab plane and 36.3 at 5° from a, with a harmonic mean of 21.3."]}, "run_times": {"this_property": ["r²SCAN single point with band energies, 3 runs (6 atoms, 400 k-points): from 7 s (bands at 448 k-points) to 11 s (bands at 320 k-points) on 16 vCPUs (AMD EPYC), summing to 27 s.", "BoltzTraP2, band interpolation and Boltzmann transport, 2 runs (6 atoms): 3 s (6 bands, 163 irreducible k-points) and 4 s (7 bands, 448 irreducible k-points) on 4 vCPUs (AMD EPYC).", "Together these used 7.7 vCPU-minutes."]}}